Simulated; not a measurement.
{"material": "amorphous Si₅₆Al₂₉B₁₅ oxynitride with 50% N", "family": "silicate glasses and oxynitrides", "design": {"base": "Si", "second": "B", "second_percent": 15, "third": "Al", "third_percent": 29, "fourth": null, "fourth_percent": 0, "nitrogen": 50}, "nominal_atomic_percent": {"Al": 11.96, "B": 6.19, "N": 29.37, "O": 29.37, "Si": 23.1}, "method": "One cell of this glass, which learned potentials quenched from the melt and DFT then relaxed. One cell's values scatter about the glass's. Springs kept the hot anions from pairing. So fast a quench leaves more disorder than a real glass has, and the composition may really crystallise or unmix. VASP then calculated the cells in r²SCAN+rVV10 at one k-point, without spin. A cell counts as relaxed if no force is over 0.15 eV/Å. A learned potential proposes how the ions follow a strain or a field, and directions in which it slides are pinned. That can leave one cell's modulus a fifth too high. The moduli are Voigt's averages, an upper bound. Neighbours are counted within 1.32 times the cation's usual distance to its three nearest anions, and their means are over the cations. The mean bond length averages each kind of bond's median. The formation energy is from the elements' crystals and molecules, whose runs had their own cutoff and k-meshes, with no correction. The electrons' responses are plain r²SCAN's. The spectrum is of independent electrons on a finer mesh, with the empty bands raised by HSE06's shift. Tauc's line is fitted where α is 30,000 to 200,000 per cm, and no gap is given where it ends well below the cells' lowest transitions. The index is at 633 nm, from ε∞ in a finite field, with that spectrum's dispersion.", "check_against_measurements": {"summary": "Against measurements on dense films and bulk glasses of oxides and oxynitrides, this method's mean error, and its root-mean-square error in a change, were: density 1% low and 5% (45 cases); Young's modulus 18% low and 21% (29 cases); index 1% high and 3% (34 cases); dielectric constant κ 3% low and 37% (76 cases); Tauc gap 13% low and 23% (31 cases, and 1 with no value). Over amorphous materials of all sorts, they were 1% high and 2% for 50 bond lengths, and 1% high and 13% for 53 coordination numbers. No formation energy or thermal conductivity was compared.", "properties": {"density": {"bar": "met", "least_change_taken_as_resolved": "12%"}, "Young's modulus": {"bar": "missed, with an error in a change of 21% (23% among films), against a bar of 11% and 64% for predicting no change", "least_change_taken_as_resolved": "26%"}, "refractive index": {"bar": "missed, with an error in a change of 4.1% among films, against a bar of 3.5% and 19% for predicting no change", "least_change_taken_as_resolved": "7%"}, "dielectric constant κ": {"bar": "missed, with an error in a change of 37% (45% among films), against a bar of 15% and 90% for predicting no change", "least_change_taken_as_resolved": "45%"}, "Tauc gap": {"bar": "missed, with an error in a change of 23%, against a bar of 9% and 39% for predicting no change", "least_change_taken_as_resolved": "26%"}, "mean bond length": {"bar": "missed, with an error in a change of 2.7% among films, against a bar of 2% and 22% for predicting no change", "least_change_taken_as_resolved": "4%"}, "mean coordination number": {"bar": "missed, with an error in a change of 13% (15% among films), against a bar of 10% and 69% for predicting no change", "least_change_taken_as_resolved": "17%"}}}, "atoms_in_the_cell": {"Al": 12, "B": 6, "N": 30, "O": 30, "Si": 24}, "density_g_per_cm3": 2.807, "youngs_modulus_gpa": 157.137, "mean_coordination": 3.952, "mean_bond_length_angstrom": 1.716, "formation_energy_ev_per_atom": -1.952, "static_dielectric_constant": 7.273, "refractive_index": 1.798, "tauc_gap_ev": 5.369, "bulk_modulus_gpa": 113.065, "shear_modulus_gpa": 61.945, "electronic_dielectric_constant": 3.165, "hse06_gap_between_levels_at_gamma_ev": 4.854, "failures": [], "structure_from_the_learned_potential": {"cubic_cell_side_angstrom": 10.537, "positions_angstrom": {"Al": [[3.339, 6.04, 0.47], [10.419, 5.035, 9.36], [1.334, 1.757, 6.999], [6.425, 6.534, 1.361], [7.884, 0.109, 9.083], [2.707, 9.698, 7.489], [3.995, 9.416, 2.739], [9.99, 6.754, 6.767], [9.784, 9.957, 0.83], [6.053, 3.51, 5.539], [3.962, 8.635, 5.325], [1.087, 7.775, 0.476]], "B": [[3.447, 2.804, 0.373], [5.027, 3.886, 0.945], [0.243, 3.293, 5.22], [0.877, 9.043, 5.481], [7.802, 0.659, 2.415], [6.004, 7.223, 9.732]], "N": [[10.336, 8.499, 1.65], [8.34, 7.274, 7.814], [8.896, 5.749, 5.626], [6.112, 4.639, 1.5], [4.294, 4.255, 5.332], [3.225, 5.352, 7.559], [9.984, 3.628, 4.026], [1.519, 9.533, 10.294], [4.919, 2.405, 0.428], [9.337, 9.382, 9.516], [8.731, 1.045, 3.515], [6.539, 0.75, 10.162], [10.376, 2.2, 6.049], [2.44, 1.802, 0.215], [7.292, 7.326, 10.412], [4.169, 10.216, 1.104], [3.715, 10.412, 8.913], [5.524, 9.338, 4.104], [0.237, 9.69, 4.326], [2.427, 7.167, 1.545], [3.671, 4.235, 0.63], [8.689, 1.586, 8.29], [1.457, 4.065, 5.541], [6.359, 0.832, 2.481], [0.718, 5.726, 7.752], [8.478, 8.771, 3.847], [6.852, 7.693, 5.818], [5.373, 1.805, 5.023], [6.694, 9.855, 7.919], [6.21, 5.105, 6.679]], "O": [[5.318, 1.682, 7.966], [1.052, 0.161, 7.841], [2.92, 2.783, 3.722], [2.207, 9.3, 5.767], [3.142, 8.22, 3.709], [8.601, 0.14, 5.971], [1.624, 3.096, 8.064], [7.244, 3.986, 4.108], [5.011, 6.784, 0.133], [10.47, 0.986, 10.261], [5.741, 7.459, 8.421], [0.624, 7.116, 3.743], [8.467, 5.43, 2.719], [2.741, 1.403, 6.051], [0.304, 2.03, 1.96], [0.394, 3.765, 10.468], [2.067, 6.384, 9.832], [6.744, 3.426, 9.166], [7.731, 2.919, 6.515], [2.679, 5.51, 3.563], [10.055, 6.738, 10.02], [3.812, 0.437, 3.71], [4.235, 7.022, 5.821], [9.006, 4.426, 8.532], [8.377, 2.987, 1.892], [4.395, 9.794, 6.648], [6.392, 7.176, 2.967], [8.334, 0.122, 1.321], [2.422, 8.078, 7.974], [0.155, 8.239, 6.303]], "Si": [[8.058, 3.196, 8.234], [10.151, 8.37, 3.292], [2.164, 6.97, 3.15], [2.973, 0.007, 10.413], [5.848, 2.118, 9.45], [6.858, 8.2, 4.145], [2.215, 6.565, 8.221], [4.531, 5.556, 6.409], [9.571, 2.403, 2.89], [8.739, 7.615, 9.517], [7.454, 6.183, 6.434], [5.531, 0.74, 0.977], [3.637, 1.744, 4.774], [5.56, 0.519, 3.971], [0.362, 10.226, 9.247], [8.864, 1.621, 6.587], [2.847, 4.223, 4.494], [7.409, 4.169, 2.417], [5.112, 0.014, 7.942], [6.858, 8.284, 7.421], [9.16, 10.234, 4.499], [8.813, 4.84, 4.243], [1.801, 4.43, 7.179], [0.786, 2.288, 0.407]]}}, "structure_relaxed_by_dft": {"cubic_cell_side_angstrom": 10.511, "positions_angstrom": {"Al": [[3.326, 6.043, 0.486], [10.395, 5.026, 9.334], [1.332, 1.747, 6.984], [6.406, 6.515, 1.356], [7.872, 0.117, 9.058], [2.701, 9.676, 7.462], [3.96, 9.371, 2.72], [9.969, 6.747, 6.752], [9.79, 9.93, 0.829], [6.048, 3.489, 5.519], [3.96, 8.607, 5.315], [1.083, 7.747, 0.472]], "B": [[3.423, 2.805, 0.377], [5.004, 3.886, 0.94], [0.252, 3.284, 5.203], [0.877, 9.026, 5.462], [7.795, 0.664, 2.401], [5.983, 7.209, 9.704]], "N": [[10.287, 8.44, 1.635], [8.318, 7.261, 7.794], [8.885, 5.737, 5.615], [6.094, 4.627, 1.489], [4.286, 4.245, 5.32], [3.229, 5.333, 7.565], [9.974, 3.626, 4.009], [1.493, 9.52, 10.281], [4.898, 2.394, 0.43], [9.312, 9.356, 9.478], [8.699, 1.047, 3.521], [6.528, 0.749, 10.138], [10.354, 2.186, 6.021], [2.423, 1.799, 0.213], [7.267, 7.309, 10.386], [4.157, 10.176, 1.094], [3.695, 10.394, 8.883], [5.5, 9.302, 4.091], [0.24, 9.662, 4.301], [2.44, 7.199, 1.55], [3.647, 4.235, 0.636], [8.668, 1.596, 8.27], [1.462, 4.06, 5.53], [6.352, 0.822, 2.469], [0.722, 5.716, 7.728], [8.451, 8.746, 3.843], [6.828, 7.664, 5.799], [5.357, 1.797, 5.001], [6.677, 9.84, 7.897], [6.206, 5.076, 6.669]], "O": [[5.301, 1.692, 7.949], [1.048, 0.155, 7.812], [2.906, 2.771, 3.707], [2.209, 9.268, 5.752], [3.13, 8.191, 3.726], [8.587, 0.125, 5.974], [1.618, 3.082, 8.054], [7.231, 3.985, 4.095], [4.988, 6.764, 0.131], [10.434, 0.996, 10.216], [5.714, 7.445, 8.392], [0.614, 7.082, 3.743], [8.454, 5.427, 2.697], [2.736, 1.39, 6.044], [0.306, 2.006, 1.958], [0.384, 3.769, 10.455], [2.043, 6.371, 9.827], [6.731, 3.43, 9.161], [7.709, 2.909, 6.49], [2.676, 5.488, 3.528], [10.026, 6.72, 9.991], [3.795, 0.421, 3.694], [4.221, 6.996, 5.82], [8.986, 4.433, 8.487], [8.361, 2.98, 1.876], [4.391, 9.762, 6.63], [6.361, 7.142, 2.96], [8.351, 0.141, 1.312], [2.409, 8.064, 7.974], [0.145, 8.238, 6.295]], "Si": [[8.033, 3.199, 8.21], [10.116, 8.338, 3.276], [2.156, 6.954, 3.146], [2.955, 0.014, 10.386], [5.833, 2.119, 9.435], [6.832, 8.171, 4.131], [2.215, 6.549, 8.214], [4.533, 5.535, 6.407], [9.549, 2.394, 2.886], [8.713, 7.599, 9.493], [7.442, 6.162, 6.422], [5.516, 0.729, 0.975], [3.627, 1.729, 4.758], [5.548, 0.506, 3.953], [0.352, 10.2, 9.214], [8.853, 1.616, 6.572], [2.844, 4.215, 4.478], [7.391, 4.162, 2.403], [5.097, 0.02, 7.922], [6.833, 8.269, 7.395], [9.138, 10.209, 4.494], [8.808, 4.839, 4.225], [1.808, 4.416, 7.168], [0.776, 2.283, 0.406]]}}, "run_times": ["melt and quench on the learned potential PET-MAD-S 1.6 (with VASP's single points, to correct its pressure), 6 runs (97 to 102 atoms): 5,002 to 5,766 s each on 4 vCPUs (AMD EPYC).", "r²SCAN+rVV10 relaxation in VASP, 6 runs (97 to 102 atoms): 168 to 263 s each on 16 vCPUs (AMD EPYC, Intel Xeon).", "r²SCAN response to a field in VASP, 4 runs (99 to 102 atoms): 869 to 1,236 s each on 16 vCPUs (AMD EPYC).", "r²SCAN+rVV10 force constants in VASP, 4 runs (99 to 102 atoms): 405 to 731 s each on 16 vCPUs (AMD EPYC).", "r²SCAN+rVV10 elastic constants in VASP, 6 runs (97 to 102 atoms): 493 to 958 s each on 16 vCPUs (AMD EPYC).", "HSE06 levels in VASP, 4 runs (99 to 102 atoms): 78 to 123 s each on 16 vCPUs (AMD EPYC).", "r²SCAN optical spectrum in VASP, 4 runs (99 to 102 atoms): 383 to 590 s each on 16 vCPUs (AMD EPYC)."]}